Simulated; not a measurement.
{"material": "amorphous SiO₂/largely crystalline HfO₂ with an oxide layer of 50% La and 50% Na", "family": "dipole layers between amorphous silica and largely crystalline hafnia", "design": {"dopant": "Na", "codopant": "La", "share": 50}, "added_cations_1e14_per_cm2": {"La": 3.63, "Na": 3.63}, "method": "Learned potentials made this structure. NEP89 quenched the two films, and PET-MAD relaxed them, and then, with every mass set to 25 u, melted the middle of the stack at 5000 K, held it at 3200 K for 4.5 ps, cooled it to 1400 K in 9 ps and then to 100 K, and relaxed it. r²SCAN at 500 eV (PAW, Γ point, dipole correction) then relaxed it for up to 12 steps, towards 0.12 eV/Å. Atoms tagged 0 stayed where the potentials put them, and those tagged 2 moved as one body. The undoped stacks' and crystalline oxides' values were calculated beforehand in the DFT code, with the same PAW files. A threshold shift is the vacuum step of a blank, which is the same stack with a layer of HfO₂, less this stack's.", "check_against_measurements": "This method missed its check: for six elements, differences between mean shifts were 0.32 V off, where 0.25 was allowed and predicting no change gives 0.44. That supports a large change's direction, and not its size. The other quantities are unchecked. No measured shift was compared for Na.", "limits": "There is no silicon channel, gate metal or fixed charge, and the layer was put at the interface by hand. The potentials have no explicit long-range electrostatics. PET-MAD's energies favour large dipoles more than r²SCAN's do, so it probably exaggerates differences between layers. The slab's free faces can set its gap. The melt's height is fixed by an assumed volume for each oxide, which the added thickness mostly repeats.", "note": "This is one small glass. Its step scatters from glass to glass by 0.6 to 1.2 V, depending on the layer, so only the mean of many is a prediction. A state's shares are as the DFT code divides it among the atoms, and another division would give other shares.", "zero_of_the_shifts": "The blank only adds HfO₂ to HfO₂, which should shift nothing, yet its vacuum step lies 0.26 ± 0.05 V from that of the stack with no layer, for an unknown cause. So the zero of these shifts is unsure by about that much, and those from the blank were mostly more negative than the measured ones.", "threshold_shift_of_all_cells_V": {"mean": -1.167, "standard_error": 0.083, "cells": 125, "mean_from_the_stack_with_no_layer": -0.897}, "r2SCAN": {"vacuum_step_hafnia_less_silica_eV": -1.223, "slab_gap_eV": 4.067, "highest_filled_state_shares": {"O": 0.93, "Si": 0.01, "Hf": 0.01, "Na": 0.01, "La": 0.04}, "lowest_empty_state_shares": {"O": 0.41, "Si": 0.0, "Hf": 0.56, "Na": 0.0, "La": 0.02}, "threshold_shift_V": -0.404, "largest_force_left_eV_per_angstrom": 0.091, "dopants": {"La": {"effective_coordination_number": 4.37, "oxygen_bond_angstrom": 2.353, "share_of_its_oxygens_on_Si": 0.56, "share_of_its_oxygens_on_Hf": 0.44}, "Na": {"effective_coordination_number": 4.13, "oxygen_bond_angstrom": 2.405, "share_of_its_oxygens_on_Si": 0.78, "share_of_its_oxygens_on_Hf": 0.17}}, "Si_O_Si_bridges": 42, "oxygens_on_one_Si": 12, "O_O_bonds": 0}, "structure_from_the_learned_potentials": {"cell_angstrom": [10.5, 10.5, 29.0], "elements": "O O O Si O Si Si Si O O O O O O Si O Si Si O O O O O O Si O Si O O Si Si Si O Si O O O Si Si O O O O O O O O Si O O O Si O Si O O O O O O Si O Si O Si O Si O Si O Si O O O O O O O Hf O O O O O O Hf Hf Hf O Hf O Hf O O Hf O O O O O O O O O O Hf O O Hf O O O O Hf O Hf Hf O O O O Hf O Hf O O Hf O O O Hf Hf O O Hf Hf Hf Hf O Hf Hf O O Hf O O Na O O Na La O O La La O Na La O Na", "tags": "1010001111111110011110001100010101011111001110111010111000000010011100001121121121221222111112221212112112221122111122222121122111112122222122211111111111111111", "positions_angstrom": [[3.954, 8.025, 11.046], [4.009, 0.845, 5.821], [1.886, 2.673, 12.112], [4.506, 9.771, 5.935], [3.148, 3.468, 6.288], [2.521, 4.906, 6.884], [3.549, 4.821, 9.817], [9.372, 2.942, 9.287], [5.138, 10.339, 12.47], [4.537, 4.195, 16.118], [10.482, 4.312, 11.971], [9.323, 6.228, 14.432], [2.082, 4.889, 10.531], [8.56, 7.808, 12.663], [5.031, 0.882, 13.731], [4.399, 2.02, 8.181], [7.486, 9.611, 6.127], [4.332, 1.839, 9.789], [5.98, 2.135, 13.496], [3.275, 0.784, 10.287], [7.574, 10.093, 11.634], [7.993, 0.663, 5.986], [10.472, 0.589, 6.37], [8.596, 8.468, 5.713], [6.086, 0.139, 11.172], [6.591, 7.566, 11.217], [9.773, 7.464, 6.268], [3.448, 8.718, 5.224], [9.188, 4.302, 8.398], [2.789, 2.745, 13.432], [3.411, 1.947, 6.883], [8.178, 6.301, 13.314], [0.634, 7.739, 5.379], [1.144, 3.69, 11.049], [2.069, 1.305, 7.541], [0.513, 9.744, 12.898], [0.236, 6.103, 18.109], [7.929, 8.474, 11.323], [3.414, 4.449, 14.99], [8.539, 2.993, 10.695], [2.666, 6.396, 6.176], [0.243, 10.16, 8.766], [8.897, 8.541, 10.042], [4.03, 3.353, 10.276], [2.833, 5.932, 15.083], [9.349, 5.873, 6.196], [5.762, 9.776, 9.866], [2.946, 7.199, 16.132], [1.0, 8.078, 10.156], [8.902, 1.745, 8.264], [5.806, 1.631, 10.584], [9.834, 4.478, 6.909], [4.766, 5.651, 10.5], [8.923, 3.832, 12.08], [0.433, 2.849, 9.836], [1.863, 9.152, 7.064], [10.144, 7.732, 7.845], [6.03, 9.548, 5.354], [9.42, 3.087, 6.104], [0.948, 4.583, 7.058], [9.185, 1.55, 6.664], [3.348, 5.159, 8.242], [5.179, 7.238, 10.446], [7.209, 9.273, 7.69], [2.166, 7.961, 5.95], [8.721, 2.978, 13.413], [10.337, 8.585, 9.226], [8.125, 5.232, 12.041], [1.078, 0.036, 7.426], [4.611, 9.432, 7.533], [5.838, 8.989, 8.488], [5.655, 7.423, 8.876], [0.444, 7.759, 20.13], [2.788, 6.637, 17.692], [1.622, 4.294, 23.723], [6.09, 2.777, 17.9], [0.053, 0.232, 15.9], [4.061, 0.785, 23.773], [9.728, 0.61, 17.572], [8.144, 4.19, 19.564], [1.657, 2.547, 21.767], [8.396, 9.351, 17.833], [1.621, 0.794, 23.72], [6.874, 7.788, 23.724], [5.9, 9.31, 18.031], [5.499, 4.288, 22.25], [0.25, 4.291, 22.248], [8.167, 6.037, 23.348], [0.334, 9.427, 18.227], [6.971, 2.413, 19.664], [3.203, 9.621, 18.346], [1.772, 6.08, 19.57], [5.46, 5.972, 18.214], [4.064, 4.287, 23.774], [5.498, 0.786, 22.251], [9.311, 0.79, 23.776], [8.287, 0.907, 19.341], [1.659, 9.539, 21.766], [3.908, 3.982, 13.463], [9.314, 4.289, 23.773], [8.215, 7.863, 20.016], [0.046, 2.559, 18.115], [9.63, 2.542, 21.958], [3.112, 2.439, 18.227], [8.187, 6.294, 18.013], [8.165, 9.537, 23.349], [9.635, 9.542, 21.96], [4.382, 2.537, 21.96], [7.12, 9.645, 19.649], [2.966, 4.497, 19.582], [6.909, 6.04, 21.765], [9.633, 6.039, 21.954], [5.713, 7.8, 20.096], [4.472, 3.942, 18.271], [4.498, 7.736, 16.294], [9.551, 4.43, 18.192], [8.164, 2.539, 23.351], [4.383, 9.536, 21.958], [6.91, 9.533, 21.767], [6.873, 4.291, 23.721], [1.623, 7.788, 23.717], [6.802, 9.951, 16.353], [1.66, 6.036, 21.761], [9.567, 7.796, 18.588], [7.583, 8.538, 15.343], [4.384, 6.037, 21.958], [0.248, 0.792, 22.25], [2.976, 7.685, 20.004], [0.992, 0.814, 20.048], [5.661, 4.205, 20.094], [1.761, 9.434, 19.651], [1.627, 2.685, 19.518], [9.315, 7.787, 23.77], [5.834, 0.754, 20.159], [0.25, 7.788, 22.245], [5.502, 7.786, 22.251], [2.914, 6.036, 23.346], [2.913, 2.538, 23.349], [4.063, 7.786, 23.774], [6.916, 6.016, 19.65], [2.915, 9.535, 23.348], [6.907, 2.537, 21.768], [6.87, 0.788, 23.721], [4.341, 7.958, 18.506], [0.446, 4.349, 20.04], [2.119, 3.362, 14.837], [5.759, 4.004, 11.976], [8.723, 4.069, 16.452], [7.998, 1.038, 16.403], [2.476, 0.002, 16.305], [6.697, 6.543, 16.097], [5.363, 0.262, 15.19], [3.416, 1.287, 13.728], [10.304, 8.688, 14.615], [7.074, 2.919, 15.41], [6.734, 5.908, 13.978], [10.361, 4.244, 14.752], [2.28, 9.517, 11.361], [1.892, 8.278, 15.657], [9.377, 0.841, 12.628]]}, "structure_after_r2SCAN": {"cell_angstrom": [10.5, 10.5, 29.0], "elements": "O O O Si O Si Si Si O O O O O O Si O Si Si O O O O O O Si O Si O O Si Si Si O Si O O O Si Si O O O O O O O O Si O O O Si O Si O O O O O O Si O Si O Si O Si O Si O Si O O O O O O O Hf O O O O O O Hf Hf Hf O Hf O Hf O O Hf O O O O O O O O O O Hf O O Hf O O O O Hf O Hf Hf O O O O Hf O Hf O O Hf O O O Hf Hf O O Hf Hf Hf Hf O Hf Hf O O Hf O O Na O O Na La O O La La O Na La O Na", "tags": "1010001111111110011110001100010101011111001110111010111000000010011100001121121121221222111112221212112112221122111122222121122111112122222122211111111111111111", "positions_angstrom": [[3.943, 8.046, 11.026], [4.009, 0.845, 5.821], [1.844, 2.733, 12.09], [4.506, 9.771, 5.935], [3.148, 3.468, 6.288], [2.521, 4.906, 6.884], [3.541, 4.842, 9.818], [9.375, 2.945, 9.276], [5.125, 10.43, 12.45], [4.464, 4.389, 16.033], [10.461, 4.392, 11.907], [9.357, 6.305, 14.346], [2.073, 4.945, 10.517], [8.539, 7.868, 12.624], [5.012, 1.025, 13.661], [4.399, 2.02, 8.181], [7.486, 9.611, 6.127], [4.323, 1.863, 9.786], [5.916, 2.298, 13.37], [3.285, 0.8, 10.3], [7.554, 10.142, 11.607], [7.993, 0.663, 5.986], [10.472, 0.589, 6.37], [8.596, 8.468, 5.713], [6.068, 0.185, 11.14], [6.569, 7.602, 11.218], [9.773, 7.464, 6.268], [3.448, 8.718, 5.224], [9.188, 4.302, 8.398], [2.75, 2.853, 13.399], [3.411, 1.947, 6.883], [8.189, 6.35, 13.255], [0.634, 7.739, 5.379], [1.126, 3.745, 11.013], [2.069, 1.305, 7.541], [0.424, 9.857, 12.778], [0.142, 6.288, 17.996], [7.898, 8.527, 11.29], [3.341, 4.609, 14.9], [8.545, 3.001, 10.684], [2.666, 6.396, 6.176], [0.243, 10.16, 8.766], [8.856, 8.573, 10.002], [3.998, 3.37, 10.278], [2.748, 6.087, 14.962], [9.349, 5.873, 6.196], [5.758, 9.786, 9.856], [2.88, 7.369, 15.994], [0.956, 8.075, 10.165], [8.902, 1.745, 8.264], [5.816, 1.664, 10.523], [9.834, 4.478, 6.909], [4.757, 5.67, 10.498], [8.912, 3.902, 12.032], [0.441, 2.873, 9.808], [1.863, 9.152, 7.064], [10.144, 7.732, 7.845], [6.03, 9.548, 5.354], [9.42, 3.087, 6.104], [0.948, 4.583, 7.058], [9.185, 1.55, 6.664], [3.348, 5.159, 8.242], [5.168, 7.256, 10.443], [7.209, 9.273, 7.69], [2.166, 7.961, 5.95], [8.708, 3.072, 13.376], [10.311, 8.593, 9.222], [8.118, 5.303, 11.962], [1.078, 0.036, 7.426], [4.611, 9.432, 7.533], [5.838, 8.989, 8.488], [5.655, 7.423, 8.876], [0.366, 7.945, 20.019], [2.682, 6.846, 17.558], [1.545, 4.48, 23.61], [6.022, 2.949, 17.794], [0.01, 0.405, 15.805], [3.984, 0.97, 23.66], [9.704, 0.792, 17.472], [8.059, 4.374, 19.463], [1.58, 2.733, 21.654], [8.344, 9.559, 17.762], [1.544, 0.98, 23.607], [6.797, 7.974, 23.611], [5.844, 9.465, 17.913], [5.422, 4.474, 22.137], [0.174, 4.476, 22.135], [8.09, 6.223, 23.235], [0.282, 9.583, 18.111], [6.903, 2.59, 19.556], [3.142, 9.816, 18.237], [1.689, 6.272, 19.446], [5.369, 6.147, 18.118], [3.987, 4.472, 23.661], [5.421, 0.972, 22.138], [9.235, 0.975, 23.663], [8.22, 1.102, 19.251], [1.582, 9.724, 21.653], [3.837, 4.118, 13.386], [9.238, 4.474, 23.66], [8.137, 8.05, 19.924], [-0.015, 2.763, 17.99], [9.553, 2.727, 21.845], [3.049, 2.596, 18.145], [8.091, 6.489, 17.923], [8.088, 9.722, 23.236], [9.558, 9.728, 21.847], [4.305, 2.722, 21.847], [7.044, 9.834, 19.545], [2.874, 4.693, 19.44], [6.832, 6.225, 21.652], [9.556, 6.225, 21.841], [5.625, 7.989, 19.985], [4.402, 4.105, 18.172], [4.432, 7.889, 16.169], [9.467, 4.62, 18.098], [8.087, 2.724, 23.238], [4.307, 9.721, 21.845], [6.833, 9.719, 21.654], [6.796, 4.476, 23.608], [1.546, 7.973, 23.604], [6.809, 10.101, 16.276], [1.583, 6.221, 21.648], [9.484, 7.983, 18.496], [7.576, 8.659, 15.289], [4.307, 6.222, 21.844], [0.171, 0.978, 22.137], [2.899, 7.866, 19.881], [0.907, 1.0, 19.916], [5.568, 4.377, 19.986], [1.695, 9.621, 19.53], [1.548, 2.875, 19.4], [9.238, 7.973, 23.657], [5.756, 0.934, 20.046], [0.174, 7.974, 22.132], [5.425, 7.972, 22.138], [2.838, 6.222, 23.233], [2.837, 2.724, 23.236], [3.987, 7.972, 23.661], [6.825, 6.202, 19.544], [2.838, 9.721, 23.235], [6.83, 2.723, 21.655], [6.794, 0.973, 23.608], [4.262, 8.147, 18.383], [0.364, 4.539, 19.932], [2.078, 3.482, 14.799], [5.755, 4.13, 11.95], [8.608, 4.266, 16.378], [7.972, 1.21, 16.334], [2.423, 0.175, 16.168], [6.607, 6.674, 16.007], [5.401, 0.452, 15.121], [3.397, 1.409, 13.714], [10.237, 8.809, 14.508], [7.019, 3.05, 15.312], [6.756, 5.925, 13.927], [10.32, 4.306, 14.724], [2.246, 9.525, 11.337], [1.865, 8.466, 15.474], [9.376, 0.975, 12.445]]}, "run_times": ["melt and quench of 2 cells with the learned potential PET-MAD, 64 runs (160 atoms): 2,275 to 6,032 s each on 4 vCPUs (AMD EPYC, Intel Xeon).", "r²SCAN relaxation, 125 runs (160 atoms): 146 to 963 s each on 16 vCPUs (AMD EPYC, Intel Xeon).", "HSE06 single point, 4 runs (160 atoms): 442 to 851 s each on 16 vCPUs (AMD EPYC, Intel Xeon)."]}